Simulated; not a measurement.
{"property": "hyperfine couplings of a paramagnetic defect, as ESR and ENDOR would see them", "host": "wurtzite AlN", "formula": "AlN", "defect": "C on a site of N next to Ge on a site of Al", "symbol": "C_N–Ge_Al", "charge": 1, "spin_S": "1/2", "method": "Every coupling is calculated by DFT, and not measured, in the plane-wave PAW program VASP 6.6.1 (a patched build), with the tensors as in Szász, Hornos, Marsman and Gali (Phys. Rev. B 88, 075202). Each is under its method's name: the screened hybrid HSE06; DD-PBE0, an unscreened hybrid with a share of 1/ε∞ = 0.236 of exact exchange (with ε∞ from r²SCAN in our DFT code); the meta-GGA r²SCAN; or the GGA PBEsol. With less exact exchange a trapped carrier tends to spread further. The cell has 160 sites, on r²SCAN's lattice from our DFT code, with the Γ point alone, a cutoff of 400 eV and the PAW files Al_GW, C, Ge_d_GW and N. The starting structure and the spin came from an earlier search over sites, shapes and spins, in r²SCAN and HSE06 in our DFT code. HSE06 relaxed it at that spin, aiming at forces under 0.05 eV/Å. Each method was then made self-consistent at that one structure and spin, from HSE06's orbitals. To show the one k-point's error, which is probably smaller in the hybrids, PBEsol was also run on a 2×2×2 Monkhorst–Pack mesh. The contact term includes VASP's perturbative term for the core's polarisation at C and N, which VASP finds with a GGA's potential in every method. It leaves out the frozen core's polarisation at Al and Ge. The calculation is scalar-relativistic, with no spin–orbit coupling, and so has no g shift and no orbital term. It has no vibrations either. Nuclear spins, moments and abundances are from EasySpin's table, after Stone (IAEA INDC(NDS)-0658 and 0650).", "lab_check": "For nuclei other than transition-metal guests' own, the method passed its check against 73 measured couplings of 45 centres: HSE06's median error in a coupling's size was 7%, with 65 within 30%. DD-PBE0's was 7%, r²SCAN's 10% and PBEsol's 19%. HSE06's median error in 16 measured quadrupole couplings' sizes was 8%, and 58 of 71 centres had the point group of their source's model. Signs weren't checked, and many of the measured values were read from abstracts or from others' tables. Another 8 measured centres have no finished calculation.", "known_error": "In tests in HSE06 on a few centres, the largest coupling of the atom with the most spin changed by up to 7% in a cell twice as large (5 centres, in SiC, AlN, Si₃N₄ and HfO₂), by up to 3% with a higher cutoff and finer grids (9 centres), and by under 1% when relaxed further (10). In the first two of those tests, weaker couplings changed by up to 11% and 6%. All of those were at the Γ point. For five more centres in smaller cells of InGaZnO₄, In₂O₃ and ZnO, three of them at a mean-value point, the higher cutoff and finer grids changed none by over 4%. In narrower gaps the spin reaches further, and the errors are larger: for Se⁺ in Si, in PBEsol, 512 sites on a mesh changed the nearest Si's coupling by about 20%, and a weaker one by over a factor of two. Each PAW file was tested on a few small radicals or free ions, against all-electron X2C in PySCF in the same functional, with the coupling's operator by our own code. Each isotope below has VASP's error in a for the worst test with s-like spin, and for the worst with pure p or d spin, whose a comes from polarisation alone, where there was such a test. Those errors are percentages of the all-electron HSE06 value, and a positive one lies on the side away from zero. With p or d spin, much of r²SCAN's and PBEsol's difference from HSE06 in a is this error in the core's treatment, so b and the atoms' spins compare the functionals more fairly. The field gradients weren't tested in that way. Quadrupole couplings of B, Zn, Ga, Ge and In may be somewhat off. Searching 61 defects again, with three times the random moves, found a lower state at 7 of their 183 stable charges (4%).", "definitions": "Couplings are for H = S·A·I, with the state's whole spin S, and include the sign of the isotope's magnetic moment. The isotropic part a is the contact term. The axial part b is half of the dipolar principal value of largest size, so an axial tensor has a + 2b along its axis and a − b across it. At g = 2, 28.0 MHz splits a line by 1 mT. Vzz is the electric field gradient's principal value of largest size, and η is |Vxx − Vyy|/|Vzz|. In the methods other than HSE06, b and Vzz are from the principal values whose axes lie nearest to HSE06's. An atom's spin is the net spin, in electrons, of all the space that is nearer to it than to any other atom, so a vacancy's is shared among its neighbours. The parts by angular momentum are those within its PAW sphere, which misses much of a diffuse orbital and can take in some of a neighbour's. Places are in Å from the defect's middle. They and the axes are in the Cartesian frame of the primitive cell below. A small v is a vacancy.", "notes": ["The quadrupole coupling of Al may be somewhat too small, through its PAW file."], "structure_in_HSE06": {"in_words": "One C lies on a 4-fold site of N, with 1 Ge at 1.89 Å and 3 Al at 1.97 to 2.10 Å. One Ge lies on a 4-fold site of Al, with 3 N at 1.88 to 1.89 Å and 1 C at 1.89 Å. Those two atoms are 1.89 Å apart.", "atoms_as_element_x_y_z_spin": ["C 0.78 -0.45 -0.27 0.61", "Ge -0.78 0.45 0.27 0.00", "N -2.31 -0.45 -0.33 0.00", "N -0.77 2.23 -0.33 0.00", "N -0.77 0.44 2.16 0.02", "Al 0.80 -2.36 0.24 0.01", "Al 2.44 0.49 0.23 0.01", "Al 0.85 -0.49 -2.37 0.08"]}, "spin_on_all_atoms_by_element": {"HSE06": {"Al": 0.11, "C": 0.61, "Ge": 0.0, "N": 0.28}, "DD-PBE0": {"Al": 0.11, "C": 0.61, "Ge": 0.0, "N": 0.28}, "r²SCAN": {"Al": 0.1, "C": 0.59, "Ge": 0.0, "N": 0.31}, "PBEsol": {"Al": 0.11, "C": 0.51, "Ge": 0.0, "N": 0.38}, "PBEsol on the mesh": {"Al": 0.11, "C": 0.51, "Ge": 0.0, "N": 0.37}}, "isotopes": {"¹³C": {"I": "1/2", "γ/2π_MHz/T": 10.708, "natural_abundance_percent": 1.07, "tests_on_radicals": {"with s-like spin": {"all_electron_a_in_HSE06_MHz": 288, "VASP's_error_percent": {"HSE06": 1, "r²SCAN": 9, "PBEsol": 5}}, "with pure p spin": {"all_electron_a_in_HSE06_MHz": 83.2, "VASP's_error_percent": {"HSE06": 5, "r²SCAN": 40, "PBEsol": 19}}, "VASP's_error_in_b_in_HSE06_percent": 3}}, "⁷³Ge": {"I": "9/2", "γ/2π_MHz/T": -1.49, "Q_barn": -0.19, "natural_abundance_percent": 7.73, "tests_on_radicals": {"with s-like spin": {"all_electron_a_in_HSE06_MHz": -209, "VASP's_error_percent": {"HSE06": -3, "r²SCAN": -4, "PBEsol": 0}}, "with pure p spin": {"all_electron_a_in_HSE06_MHz": -60.2, "VASP's_error_percent": {"HSE06": -12, "r²SCAN": -18, "PBEsol": 1}}, "VASP's_error_in_b_in_HSE06_percent": -1}}, "²⁷Al": {"I": "5/2", "γ/2π_MHz/T": 11.103, "Q_barn": 0.1466, "natural_abundance_percent": 100.0, "tests_on_radicals": {"with s-like spin": {"all_electron_a_in_HSE06_MHz": 640, "VASP's_error_percent": {"HSE06": -1, "r²SCAN": -5, "PBEsol": 0}}, "with pure p spin": {"all_electron_a_in_HSE06_MHz": -118, "VASP's_error_percent": {"HSE06": 4, "r²SCAN": 11, "PBEsol": -4}}, "VASP's_error_in_b_in_HSE06_percent": 0}}, "¹⁴N": {"I": "1", "γ/2π_MHz/T": 3.078, "Q_barn": 0.02044, "natural_abundance_percent": 99.632, "tests_on_radicals": {"with s-like spin": {"all_electron_a_in_HSE06_MHz": 127, "VASP's_error_percent": {"HSE06": 2, "r²SCAN": 13, "PBEsol": 5}}, "with pure p spin": {"all_electron_a_in_HSE06_MHz": 26.2, "VASP's_error_percent": {"HSE06": 6, "r²SCAN": 67, "PBEsol": 22}}, "VASP's_error_in_b_in_HSE06_percent": 3}}}, "about_the_shells": "No symmetry was imposed on the runs. The approximate point group has those of the crystal's operations that keep the nearby atoms within 0.07 Å (0.2 Å in a flexible network, if its bonds match), and the main spins and their couplings within 15%, in HSE06 or on a mesh if one was run. Spins and tensors are averaged over it, since the supercell and its k-point often have less symmetry than the defect. Where they split like nuclei by more than that, the group found is too low. A shell is the nuclei of one element that lie about as far from the defect's middle and whose principal values match within about 5% of the largest, by symmetry or by chance. Its values are their mean, and its place, neighbours and axis are those of one of them. Only the defect's own atoms, those with the most spin and the most strongly coupled are given, and none that lies nearly as close to the defect's image in the next cell. The values are for one frozen structure, whose spin can be gathered on fewer atoms than ESR finds. A real centre that hops or tunnels between like distortions shows their average, and one on another of the host's sites may differ.", "approximate_point_group": "Cs", "shells": [{"nucleus": "¹³C", "count": 1, "role": "the defect's own and the one with the most spin in HSE06", "place_Å": "0.78 -0.45 -0.27", "neighbours": "1 Ge at 1.89 Å and 3 Al at 1.97 to 2.10 Å", "spin_on_each_atom": {"HSE06": 0.613, "DD-PBE0": 0.611, "r²SCAN": 0.591, "PBEsol": 0.505, "PBEsol on the mesh": 0.514}, "spin_in_its_sphere_in_HSE06": {"s": 0.015, "p": 0.313}, "isotropic_a_MHz": {"HSE06": 28.1, "DD-PBE0": 26.9, "r²SCAN": 74.2, "PBEsol": 28.4, "PBEsol on the mesh": 28.8}, "core's_part_of_a_in_HSE06_MHz": -62.6, "axial_b_MHz": {"HSE06": 55.7, "DD-PBE0": 55.6, "r²SCAN": 55.3, "PBEsol": 45.5, "PBEsol on the mesh": 46.3}, "principal_values_in_HSE06_MHz": [139, -27.7, -27.4], "axis_of_b_in_HSE06": "0.26 -0.15 0.95"}, {"nucleus": "⁷³Ge", "count": 1, "role": "the defect's own", "place_Å": "-0.78 0.45 0.27", "from_the_nearest_atom_with_the_most_spin_Å": 1.89, "neighbours": "3 N at 1.88 to 1.89 Å and 1 C at 1.89 Å", "spin_on_each_atom": {"HSE06": -0.001, "DD-PBE0": -0.001, "r²SCAN": -0.003, "PBEsol": 0.001, "PBEsol on the mesh": 0.001}, "spin_in_its_sphere_in_HSE06": {"s": -0.005, "p": -0.011, "d": 0.008}, "isotropic_a_MHz": {"HSE06": 16.4, "DD-PBE0": 16.2, "r²SCAN": 14.4, "PBEsol": 13.4, "PBEsol on the mesh": 13.4}, "axial_b_MHz": {"HSE06": 0.35, "DD-PBE0": 0.35, "r²SCAN": 0.42, "PBEsol": 0.27, "PBEsol on the mesh": 0.26}, "principal_values_in_HSE06_MHz": [17.1, 16.1, 15.9], "axis_of_b_in_HSE06": "0.84 -0.48 -0.25", "quadrupole_coupling_eQVzz/h_MHz": {"HSE06": 38.4, "DD-PBE0": 38.4, "r²SCAN": 38.9, "PBEsol": 38.9, "PBEsol on the mesh": 38.2}, "η_in_HSE06": 0.17}, {"nucleus": "²⁷Al", "count": 1, "place_Å": "0.85 -0.49 -2.37", "from_the_nearest_atom_with_the_most_spin_Å": 2.1, "neighbours": "3 N at 1.86 to 1.88 Å and 1 C at 2.10 Å", "spin_on_each_atom": {"HSE06": 0.075, "DD-PBE0": 0.075, "r²SCAN": 0.069, "PBEsol": 0.062, "PBEsol on the mesh": 0.064}, "spin_in_its_sphere_in_HSE06": {"s": 0.003, "p": 0.033, "d": 0.016}, "isotropic_a_MHz": {"HSE06": 13.7, "DD-PBE0": 13.7, "r²SCAN": 14.2, "PBEsol": 13.4, "PBEsol on the mesh": 14.0}, "axial_b_MHz": {"HSE06": 15.8, "DD-PBE0": 15.8, "r²SCAN": 14.6, "PBEsol": 12.6, "PBEsol on the mesh": 13.0}, "principal_values_in_HSE06_MHz": [45.3, -2.38, -1.92], "axis_of_b_in_HSE06": "-0.02 0.01 1.00", "quadrupole_coupling_eQVzz/h_MHz": {"HSE06": 14.1, "DD-PBE0": 14.1, "r²SCAN": 13.1, "PBEsol": 11.8, "PBEsol on the mesh": 12.0}, "η_in_HSE06": 0.19}, {"nucleus": "²⁷Al", "count": 2, "place_Å": "0.80 -2.36 0.24", "from_the_nearest_atom_with_the_most_spin_Å": 1.97, "neighbours": "3 N at 1.87 to 1.91 Å and 1 C at 1.97 Å", "spin_on_each_atom": {"HSE06": 0.013, "DD-PBE0": 0.013, "r²SCAN": 0.01, "PBEsol": 0.012, "PBEsol on the mesh": 0.012}, "spin_in_its_sphere_in_HSE06": {"s": -0.002, "p": 0.003, "d": 0.005}, "isotropic_a_MHz": {"HSE06": -17.0, "DD-PBE0": -16.9, "r²SCAN": -18.5, "PBEsol": -13.8, "PBEsol on the mesh": -14.8}, "axial_b_MHz": {"HSE06": 3.73, "DD-PBE0": 3.72, "r²SCAN": 3.29, "PBEsol": 3.0, "PBEsol on the mesh": 3.02}, "principal_values_in_HSE06_MHz": [-21.3, -20.3, -9.58], "axis_of_b_in_HSE06": "0.06 0.99 -0.11", "quadrupole_coupling_eQVzz/h_MHz": {"HSE06": 3.78, "DD-PBE0": 3.79, "r²SCAN": 3.81, "PBEsol": 4.02, "PBEsol on the mesh": 3.97}, "η_in_HSE06": 0.52}, {"nucleus": "¹⁴N", "count": 1, "place_Å": "-0.73 0.42 -2.82", "from_the_nearest_atom_with_the_most_spin_Å": 3.09, "neighbours": "4 Al at 1.88 to 1.93 Å", "spin_on_each_atom": {"HSE06": 0.061, "DD-PBE0": 0.061, "r²SCAN": 0.063, "PBEsol": 0.068, "PBEsol on the mesh": 0.069}, "spin_in_its_sphere_in_HSE06": {"s": 0.003, "p": 0.044}, "isotropic_a_MHz": {"HSE06": 6.16, "DD-PBE0": 6.04, "r²SCAN": 7.46, "PBEsol": 4.26, "PBEsol on the mesh": 4.22}, "core's_part_of_a_in_HSE06_MHz": -3.23, "axial_b_MHz": {"HSE06": 3.37, "DD-PBE0": 3.38, "r²SCAN": 3.51, "PBEsol": 3.55, "PBEsol on the mesh": 3.57}, "principal_values_in_HSE06_MHz": [12.9, 2.8, 2.77], "axis_of_b_in_HSE06": "0.50 -0.29 0.82", "quadrupole_coupling_eQVzz/h_MHz": {"HSE06": 0.48, "DD-PBE0": 0.48, "r²SCAN": 0.48, "PBEsol": 0.51, "PBEsol on the mesh": 0.5}, "η_in_HSE06": 0.34}, {"nucleus": "¹⁴N", "count": 2, "place_Å": "0.81 -2.27 2.14", "from_the_nearest_atom_with_the_most_spin_Å": 3.02, "neighbours": "4 Al at 1.89 to 1.91 Å", "spin_on_each_atom": {"HSE06": 0.052, "DD-PBE0": 0.052, "r²SCAN": 0.056, "PBEsol": 0.062, "PBEsol on the mesh": 0.062}, "spin_in_its_sphere_in_HSE06": {"s": 0.003, "p": 0.037}, "isotropic_a_MHz": {"HSE06": 4.86, "DD-PBE0": 4.76, "r²SCAN": 5.98, "PBEsol": 3.29, "PBEsol on the mesh": 3.33}, "core's_part_of_a_in_HSE06_MHz": -2.76, "axial_b_MHz": {"HSE06": 2.89, "DD-PBE0": 2.9, "r²SCAN": 3.14, "PBEsol": 3.25, "PBEsol on the mesh": 3.25}, "principal_values_in_HSE06_MHz": [10.6, 1.99, 1.95], "axis_of_b_in_HSE06": "0.00 -0.58 0.81", "quadrupole_coupling_eQVzz/h_MHz": {"HSE06": 0.28, "DD-PBE0": 0.28, "r²SCAN": 0.3, "PBEsol": 0.35, "PBEsol on the mesh": 0.33}, "η_in_HSE06": 0.45}, {"nucleus": "²⁷Al", "count": 1, "place_Å": "-0.74 0.43 -4.75", "from_the_nearest_atom_with_the_most_spin_Å": 4.81, "neighbours": "4 N at 1.88 to 1.93 Å", "spin_on_each_atom": {"HSE06": 0.005, "DD-PBE0": 0.005, "r²SCAN": 0.005, "PBEsol": 0.006, "PBEsol on the mesh": 0.006}, "spin_in_its_sphere_in_HSE06": {"p": 0.003, "d": 0.001}, "isotropic_a_MHz": {"HSE06": 3.13, "DD-PBE0": 3.27, "r²SCAN": 3.71, "PBEsol": 2.5, "PBEsol on the mesh": 3.19}, "axial_b_MHz": {"HSE06": 1.37, "DD-PBE0": 1.38, "r²SCAN": 1.43, "PBEsol": 1.55, "PBEsol on the mesh": 1.59}, "principal_values_in_HSE06_MHz": [5.87, 1.86, 1.68], "axis_of_b_in_HSE06": "-0.03 0.02 1.00", "quadrupole_coupling_eQVzz/h_MHz": {"HSE06": 4.69, "DD-PBE0": 4.69, "r²SCAN": 4.54, "PBEsol": 4.49, "PBEsol on the mesh": 4.48}, "η_in_HSE06": 0.04}, {"nucleus": "¹⁴N", "count": 2, "place_Å": "0.82 -2.28 -2.84", "from_the_nearest_atom_with_the_most_spin_Å": 3.15, "neighbours": "4 Al at 1.86 to 1.91 Å", "spin_on_each_atom": {"HSE06": 0.026, "DD-PBE0": 0.026, "r²SCAN": 0.029, "PBEsol": 0.033, "PBEsol on the mesh": 0.033}, "spin_in_its_sphere_in_HSE06": {"s": 0.001, "p": 0.019}, "isotropic_a_MHz": {"HSE06": 2.07, "DD-PBE0": 2.02, "r²SCAN": 2.62, "PBEsol": 1.37, "PBEsol on the mesh": 1.32}, "core's_part_of_a_in_HSE06_MHz": -1.43, "axial_b_MHz": {"HSE06": 1.57, "DD-PBE0": 1.57, "r²SCAN": 1.7, "PBEsol": 1.79, "PBEsol on the mesh": 1.78}, "principal_values_in_HSE06_MHz": [5.21, 0.52, 0.48], "axis_of_b_in_HSE06": "-0.03 0.54 0.84", "quadrupole_coupling_eQVzz/h_MHz": {"HSE06": 0.16, "DD-PBE0": 0.16, "r²SCAN": 0.18, "PBEsol": 0.22, "PBEsol on the mesh": 0.19}, "η_in_HSE06": 0.99}], "agreement_between_methods": {"about": "Each is against HSE06. The overlap is 1 − Σ|s − s′|/Σ(|s| + |s′|) over all atoms, and is 1 where their spins are the same. The counts and the mean are over the shells above that have a principal value of 5 MHz or more in HSE06, and the mean is of the changes' sizes, in the principal value whose axis lies nearest to that of HSE06's largest. DD-PBE0 has nearly HSE06's share of exact exchange in this host, so their agreement is little test.", "DD-PBE0": {"overlap_of_the_atoms'_spins": 1.0, "shells_with_the_same_sign_of_a": "8 of 8", "same_strongest_shell": true, "mean_change_in_the_largest_principal_value_percent": 1}, "r²SCAN": {"overlap_of_the_atoms'_spins": 0.96, "shells_with_the_same_sign_of_a": "8 of 8", "same_strongest_shell": true, "mean_change_in_the_largest_principal_value_percent": 13}, "PBEsol": {"overlap_of_the_atoms'_spins": 0.88, "shells_with_the_same_sign_of_a": "8 of 8", "same_strongest_shell": true, "mean_change_in_the_largest_principal_value_percent": 12}}, "host_crystal": {"space_group": "P6_3mc", "primitive_cell_Å": ["3.1071 0.0000 0.0000", "-1.5536 2.6908 0.0000", "0.0000 0.0000 4.9789"], "supercell_matrix": [[-4, 0, 0], [1, -2, 2], [2, 5, 0]], "nearest_image_Å": 12.4}, "run_times": ["a rough start in PBEsol or PBEsol+U, an HSE06 relaxation, and the couplings in HSE06 and then in the three other methods, and in PBEsol on a mesh, in VASP (160 atoms): 2,546 s on 16 vCPUs (Intel Xeon)."]}